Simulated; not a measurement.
{"formula": "K2BaZn2Se4", "space_group": "C2/m", "property": "electric field gradients and quadrupole couplings", "method": {"name": "r²SCAN+rVV10", "program": "dft", "known_error": "In our tests on 74 crystals, 83 quadrupole couplings of various elements lay typically 10% from the measured ones, and within 25% four times in five, though small ones can be far off."}, "notes": ["The gradients are for atoms at rest. Vzz is the tensor's principal value of largest size. A coupling is the size of eQVzz/h, for the isotope's tabulated quadrupole moment Q (Stone, IAEA, INDC(NDS)-0833, 2021). A site's number counts its element's sites in the structure's order.", "The remaining notes are on the crystal's structure and ground state.", "The gap in r²SCAN+rVV10 is typically 20 to 30% too narrow, by our tests."], "caution": "Some of these results are doubtful; see the notes after them.", "values": {"sites": {"K": {"Vzz_1e21_V_per_m2": 1.12, "asymmetry": 0.22, "isotope": "39K", "quadrupole_coupling_size_MHz": 1.63, "highest_NQR_line_MHz": 0.821}, "Ba": {"Vzz_1e21_V_per_m2": 11.1, "asymmetry": 0.87, "isotope": "137Ba", "quadrupole_coupling_size_MHz": 63.3, "highest_NQR_line_MHz": 35.4}, "Zn": {"Vzz_1e21_V_per_m2": -3.67, "asymmetry": 0.1, "Vzz_axis": "towards a neighbouring Se", "isotope": "67Zn", "quadrupole_coupling_size_MHz": 10.8, "highest_NQR_line_MHz": 3.24}, "Se1": {"Vzz_1e21_V_per_m2": -9.88, "asymmetry": 0.8}, "Se2": {"Vzz_1e21_V_per_m2": 20.5, "asymmetry": 0.17}}}, "structure": {"cell": {"a": 16.934, "b": 4.219, "c": 8.707, "beta": 118.37}, "sites": [["K", "4i", 0.1173, 0, 0.5771], ["Ba", "2a", 0, 0, 0], ["Zn", "4i", 0.3284, 0, 0.0354], ["Se", "4i", 0.2193, 0, 0.1564], ["Se", "4i", 0.4817, 0, 0.2582]], "relaxed_in": "r²SCAN+rVV10", "starting_structure": "a calculated one from the Alexandria database"}, "ground_state": {"method": "r²SCAN+rVV10", "program": "dft", "energy_above_hull_meV_per_atom": 49, "magnetic_order": "none"}, "notes_on_the_results": {"notes": ["Where the asymmetry is near 1, Vzz's sign and axis say little."]}, "run_times": {"this_property": ["r²SCAN+rVV10 single point with electric field gradients (9 atoms, 144 k-points): 44 s on 4 vCPUs (Intel Xeon)."]}}